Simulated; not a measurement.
{"formula": "NiPd4Ag2", "space_group": "Cmmm", "property": "Bader charges", "method": {"name": "r²SCAN, with Bader's analysis of the density", "program": "our DFT code", "known_error": "In our tests on over 100 crystals, our DFT code's and VASP's mean charges of an element differed by 0.01 e in the median, and by about 0.3 e at most, in perchlorates, where our DFT code's match a calculation with all the electrons."}, "notes": ["Sites are numbered by element in the order of the structure's list, and are given only where an element's atoms differ by 0.05 e or more.", "A Bader charge is not an oxidation state: in a salt it's usually smaller, and in an alloy it also counts how the atoms share the space.", "Our own script averages the atoms' charges, and gives any maximum of the density on a bond between two like atoms of a non-metal or metalloid to those atoms.", "Electrons between the atoms, as in an electride, count as an atom's unless the density has a maximum there.", "The remaining notes are on the crystal's structure and ground state.", "r²SCAN can give a metal moments that are too large, or that the real one lacks, and can choose the wrong order."], "caution": "The crystal's structure or ground state is in some doubt; see the notes after the results.", "values": {"mean_charges_e": {"Ni": 0.36, "Pd": -0.13, "Ag": 0.08}, "charges_of_unlike_sites_e": {"Pd1": -0.1, "Pd2": -0.15}, "mean_basin_volumes_Å3": {"Ni": 10.5, "Pd": 15.5, "Ag": 17.1}}, "structure": {"cell": {"a": 2.78, "b": 27.692, "c": 2.768}, "sites": [["Ni", "2a", 0, 0, 0], ["Pd", "4i", 0, 0.1317, 0], ["Pd", "4j", 0, 0.44, 0.5], ["Ag", "4j", 0, 0.2943, 0.5]], "relaxed_in": "r²SCAN", "starting_structure": "a calculated one from the Alexandria database"}, "ground_state": {"method": "r²SCAN", "program": "our DFT code", "energy_above_hull_meV_per_atom": 44, "magnetic_order": "ferromagnetic", "kind_of_order_is_decided_in_this_method": false}, "notes_on_the_results": {"notes": ["The remaining notes are on the crystal's structure and ground state.", "The magnetic order is undecided, since the lowest states are too close to rank with confidence."]}, "run_times": {"this_property": ["Our DFT code, r²SCAN single point with Bader charges (7 atoms, 1,152 k-points, spin-polarised): 75 s on 16 vCPUs (AMD EPYC)."]}}